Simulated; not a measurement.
{"formula": "V12FeGe3", "space_group": "Pmmm", "property": "plasma frequency and Fermi velocity", "method": {"name": "r²SCAN", "program": "The DFT code and BoltzTraP2 26.3.1", "known_error": "In our tests on 28 metals, its plasma frequencies missed the measured ones by 13% in the median and were mostly too high, most of all in the magnets Fe and FeSn, at 1.7 and 2.6 times the measured."}, "notes": ["BoltzTraP2 interpolated the bands from 1160 irreducible k-points. The sums over the Fermi surface are at 300 K, without spin–orbit coupling. The plasma frequency is Drude's, unscreened. All electrons are taken to have one mean free path λ, which isn't calculated. Correlations that make electrons heavier are left out.", "These are the figures of the magnetic order that is given, and can change much with that order.", "The remaining notes are on the crystal's structure and ground state.", "r²SCAN puts the magnetic metals Cr, Fe and Co too low in energy beside many of their compounds, so one that has been made can seem unstable, most of all where that element is among its competing phases.", "r²SCAN can give a metal moments that are too large, or that the real one lacks, and can choose the wrong order."], "values": {"plasma_frequency_eV": 2.41, "rms_fermi_velocity_1e5_m_per_s": 1.69, "resistivity_times_mean_free_path_1e-16_ohm_m2": 16.0, "lowest_plasma_frequency_eV": 2.23, "highest_plasma_frequency_eV": 2.51, "resistivity_times_mean_free_path_along_best_axis_1e-16_ohm_m2": 14.9, "resistivity_times_mean_free_path_along_worst_axis_1e-16_ohm_m2": 18.6, "spin_polarisation_of_current_percent": -16}, "structure": {"cell": {"a": 4.707, "b": 4.708, "c": 9.436}, "sites": [["V", "2m", 0, 0.2555, 0], ["V", "2n", 0, 0.2462, 0.5], ["V", "2s", 0.5, 0, 0.1165], ["V", "2s", 0.5, 0, 0.3699], ["V", "4x", 0.2551, 0.5, 0.2454], ["Fe", "1f", 0.5, 0.5, 0], ["Ge", "1h", 0.5, 0.5, 0.5], ["Ge", "2q", 0, 0, 0.2503]], "relaxed_in": "r²SCAN", "starting_structure": "a calculated one from the Alexandria database"}, "ground_state": {"method": "r²SCAN", "program": "dft", "energy_above_hull_meV_per_atom": 7, "magnetic_order": "ferrimagnetic"}, "notes_on_the_results": {"notes": ["The plasma frequency is 2.51 eV along a, 2.50 along b and 2.23 along c, with a root mean square of 2.41.", "The resistivity times λ is 14.9 × 10⁻¹⁶ Ω m² along b, 15.0 along a and 18.6 along c, with a harmonic mean of 16.0.", "The mean plasma frequency is 1.56 eV for the majority spin and 1.84 eV for the minority spin, which add in squares. In these sums the two spins have 0.47 and 0.56 states per eV and atom, with root-mean-square velocities of 1.62 and 1.75 × 10⁵ m/s. With one relaxation time, the current's spin polarisation is 16%, in favour of the minority spin."]}, "run_times": {"this_property": ["r²SCAN single point with band energies, 9 runs (16 atoms, 448 k-points, spin-polarised): from 43 s (bands at 80 k-points) to 86 s (bands at 320 k-points) on 16 vCPUs (AMD EPYC), summing to 10 min.", "BoltzTraP2, band interpolation and Boltzmann transport, 4 runs (16 atoms): from 5 s (26 bands, 80 irreducible k-points) to 15 s (27 bands, 1,160 irreducible k-points) on 4 vCPUs, summing to 31 s.", "Together these used 2.7 vCPU-hours."]}}